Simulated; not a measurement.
{"film": "amorphous Zr₂Al₂O₇", "guest": "Ge", "method": "Plane-wave PAW DFT in our DFT code, at Γ, in fixed periodic cells with one added atom of the guest. Many starts were proposed by a learned potential, and r²SCAN found every structure here, with a cutoff of 330 eV, coarse grids and a held total spin. Energies are single points at those structures, with a free spin and the program's search for lower electronic states, in r²SCAN, r²SCAN+rVV10 and PBEsol at 570 eV, and in HSE06 and DD-PBE0 at 510 eV. (The cutoffs are smooth, and the program's warnings quote their upper ends, 10% higher.) Another method may prefer another site, spin or path than r²SCAN's. DD-PBE0 is PBE0 with 1/ε∞ of exact exchange, here 0.26. A full shell with a wide gap was tested for a magnetic state only in r²SCAN. There is no spin–orbit coupling, and no thermal or zero-point term. A cell's highest filled and lowest empty Kohn–Sham levels are given where they lie at the guest, shifted for its images, which can put them outside the gap.", "cells": "The film is modelled by 6 periodic cells, with no surface, which were chosen from 8 for a low energy and a wide gap. First the learned potential PET-MAD-S 1.6 quenched them from the melt at a median rate of about 60 K/ps, with springs to keep hot anions from pairing. r²SCAN, in an earlier build of our DFT code, then aged each by keeping whichever of over 100 local disturbances lowered it, and r²SCAN+rVV10 relaxed it to zero stress. This record uses 2 of them.", "check_against_measurements": "We found no measured energy of solution or charge level to check these against. Ten ions' bonds in silica, two silicate glasses and As₂Se₃ were a mean of 3.7% from those in X-ray absorption, and mostly too long, which missed our mark of 3%. The measured ions have compensating charges nearby, which these lack, and six are in a glass of another composition.", "known_errors": "Cells scatter by a median 0.14 eV, and in 10 trials another seed's first search moved the stablest energy by a mean of 0.15 eV (each about 6% of a typical one), and at worst by 0.65 eV. In cells four times as large, 9 energies at charge +1 moved by a mean of 0.02 eV (about 1%), 16 at +2 by 0.10 eV (2%), and 10 at higher charges by 0.25 eV (5%), and at worst by 0.53 eV. About a tenth of charged sites have a potential that is centred away from the guest, and can be further off. VASP's r²SCAN, at the same structures, differed from 21 energies of solution by a mean of 0.04 eV (1.5%). A search twice as hard found a site over 0.1 eV lower for 16 of 81 charges, and ended that much higher for 3. Real films have rarer and deeper sites, and other defects, than a few small cells do, and their density may differ.", "film_alone": {"atoms_in_a_cell": {"Al": 20, "O": 70, "Zr": 20}, "density_g_per_cm3": 4.74, "r²SCAN_permittivity_at_Γ_as_a_median_of_three_cells": {"static": 15.85, "optical": 3.91}, "gap_at_Γ_eV": {"r²SCAN": 4.27, "r²SCAN+rVV10": 4.26, "PBEsol": 3.74, "HSE06": 5.4, "DD-PBE0": 6.26}}, "definitions": "An energy of solution is that of moving one atom from its own crystal (diamond-type Ge, relaxed in each semilocal method on a dense mesh), or from the vacuum, to the lowest site found in a cell. Any electrons go to or from the middle of that method's gap. A real contact sets another Fermi level, and each eV higher adds the charge × 1 eV, so a negative energy needn't mean that the metal dissolves. A charge is the whole cell's, and needn't be the guest's oxidation state. Its images are corrected by Kumagai and Oba's scheme. Charges from 0 to +4 were tried. A learned potential relaxed over 100 starts in a cell, in its voids and its bonds, and at each charge r²SCAN relaxed the lowest few and some others. In cell 1 r²SCAN also started from low sites found there for Co, W and Ru. In cell 2 r²SCAN also started from low sites found there for Ti, Zn and Al. The guest replaces no atom, so a slow reaction with the film could end lower. A charge has values only if r²SCAN leaves no loose electron, hole or spin in the film in at least half of the cells, though the film's own bonds may take up or give a pair of electrons. A level under 0 or over the gap lies in a band. Two of the film's atoms count as bonded up to 0.33 Å over their covalent radii's sum, unless both are Si, Ge, B or P and they share two or more N, O or C neighbours. A bond is listed as broken or made only if their distance also changes by over 0.5 Å, and a metal's contacts with metals, Si or Ge aren't listed.", "stablest_charge_at_mid-gap": {"r²SCAN": "+2", "r²SCAN+rVV10": "+2", "PBEsol": "+2", "HSE06": "+4", "DD-PBE0": "+4"}, "its_mean_energy_of_solution_eV": {"from_its_crystal": {"r²SCAN": 0.89, "r²SCAN+rVV10": 0.67, "PBEsol": 0.49}, "from_the_free_atom": {"r²SCAN": -2.99, "r²SCAN+rVV10": -3.39, "PBEsol": -3.65, "HSE06": -3.34, "DD-PBE0": -3.43}}, "references'_moments_μB": {"the_free_atom": 2.0}, "mean_charge_levels_over_the_valence_edge_eV": {"r²SCAN": {"+4/+2": 1.91, "+2/0": 3.0}, "r²SCAN+rVV10": {"+4/+2": 1.9, "+2/0": 2.97}, "PBEsol": {"+4/+2": 1.57, "+2/0": 2.67}, "HSE06": {"+4/+2": 2.72, "+2/0": 3.87}, "DD-PBE0": {"+4/+2": 3.17, "+2/0": 4.33}}, "methods_agree_on": {"the_stablest_charge": false, "the_sign_from_its_crystal": true, "the_sign_from_the_free_atom": true}, "by_charge": {"0": {"mean_from_its_crystal_eV": {"r²SCAN": 2.62, "r²SCAN+rVV10": 2.36, "PBEsol": 2.1}, "mean_from_the_free_atom_eV": {"r²SCAN": -1.26, "r²SCAN+rVV10": -1.7, "HSE06": -0.94, "DD-PBE0": -0.95}, "r²SCAN_lowest_sites": {"cell 1": {"film's_bonds_changed": {"broken": {"Al–O": 1, "Zr–O": 5}, "made": {"Al–O": 1, "Zr–O": 6}}, "neighbours_Å": "O 1.95, O 2.00, Zr 2.71, Zr 3.00", "guest's_Bader_charge_e": 0.43, "cell's_moment_μB": 0, "highest_filled_level": {"over_the_film's_valence_edge_eV": 1.97, "share_on_the_guest": 0.35}}, "cell 2": {"from_its_crystal_eV": 2.27, "film's_bonds_changed": {"broken": {"Al–O": 3, "Zr–O": 11}, "made": {"Al–O": 6, "Zr–O": 8}}, "neighbours_Å": "O 1.87, O 1.87, O 1.88, Zr 2.94", "guest's_Bader_charge_e": 1.37, "cell's_moment_μB": 0, "atoms_within_3.6_Å_of_the_guest_xyz": "O 1.32 0.95 -0.91; O -1.20 0.14 -1.43; O -1.02 1.46 0.59; O 2.37 -1.29 0.11; O 1.54 0.28 2.28; Al -2.37 1.30 -0.78; Zr 0.99 -2.62 0.89; O -0.44 -2.12 2.28; Al -0.92 -0.61 -2.96; Al 1.58 2.63 -1.40; O 0.45 -1.69 -2.96; Zr 3.17 0.05 -1.44; Zr -1.32 2.01 2.56; O -0.64 -3.49 -0.14; O -3.57 0.37 0.10"}}}, "+1": {"mean_from_its_crystal_eV": {"r²SCAN": 2.24, "r²SCAN+rVV10": 2.01, "PBEsol": 1.84}, "mean_from_the_free_atom_eV": {"r²SCAN": -1.63, "PBEsol": -2.31, "HSE06": -1.65, "DD-PBE0": -1.68}, "r²SCAN_lowest_sites": {"cell 1": {"charge_correction_in_that_eV": 0.09, "film's_bonds_changed": {"broken": {"Zr–O": 5}, "made": {"Zr–O": 4}}, "neighbours_Å": "O 1.91, O 1.95, Zr 2.88", "guest's_Bader_charge_e": 0.86, "cell's_moment_μB": 1.0, "guest's_Hirshfeld_moment_μB": 0.38, "highest_filled_level": {"over_the_film's_valence_edge_eV": 2.12, "share_on_the_guest": 0.39}, "lowest_empty_level": {"over_the_film's_valence_edge_eV": 3.31, "share_on_the_guest": 0.34}}, "cell 2": {"from_its_crystal_eV": 1.73, "charge_correction_in_that_eV": 0.06, "film's_bonds_changed": {"broken": {"Al–O": 3, "Zr–O": 6}, "made": {"Al–O": 4, "Zr–O": 8}}, "neighbours_Å": "O 1.82, O 1.89, O 1.93, Zr 2.91", "guest's_Bader_charge_e": 1.39, "cell's_moment_μB": 1.0}}}, "+2": {"mean_from_its_crystal_eV": {"r²SCAN": 0.89, "r²SCAN+rVV10": 0.67, "PBEsol": 0.49}, "mean_from_the_free_atom_eV": {"r²SCAN": -2.99, "r²SCAN+rVV10": -3.39, "PBEsol": -3.65, "HSE06": -3.29, "DD-PBE0": -3.35}, "r²SCAN_lowest_sites": {"cell 1": {"charge_correction_in_that_eV": 0.32, "film's_bonds_changed": {"broken": {"Zr–O": 6}, "made": {"Al–O": 2, "Zr–O": 6}}, "neighbours_Å": "O 1.87, O 1.94, O 1.96", "guest's_Bader_charge_e": 1.32, "cell's_moment_μB": 0, "highest_filled_level": {"over_the_film's_valence_edge_eV": 0.55, "share_on_the_guest": 0.39}}, "cell 2": {"from_its_crystal_eV": 0.15, "charge_correction_in_that_eV": 0.25, "film's_bonds_changed": {"broken": {"Al–O": 3, "Zr–O": 8}, "made": {"Al–O": 4, "Zr–O": 9}}, "neighbours_Å": "O 1.83, O 1.89, O 1.93, Zr 2.90", "guest's_Bader_charge_e": 1.39, "cell's_moment_μB": 0, "highest_filled_level": {"over_the_film's_valence_edge_eV": 0.3, "share_on_the_guest": 0.34}}}}, "+3": {"mean_from_its_crystal_eV": {"r²SCAN": 1.95, "r²SCAN+rVV10": 1.72, "PBEsol": 1.64}, "mean_from_the_free_atom_eV": {"r²SCAN": -1.93, "r²SCAN+rVV10": -2.34, "PBEsol": -2.51, "HSE06": -2.35, "DD-PBE0": -2.42}, "r²SCAN_lowest_sites": {"cell 1": {"charge_correction_in_that_eV": 0.88, "film's_bonds_changed": {"broken": {"Zr–O": 3}, "made": {"Al–O": 1, "Zr–O": 2}}, "neighbours_Å": "O 1.90, O 1.91, O 1.91, O 1.94, O 2.00", "guest's_Bader_charge_e": 1.9, "cell's_moment_μB": 1.0, "guest's_Hirshfeld_moment_μB": 0.35, "highest_filled_level": {"over_the_film's_valence_edge_eV": 1.08, "share_on_the_guest": 0.33}, "lowest_empty_level": {"over_the_film's_valence_edge_eV": 2.35, "share_on_the_guest": 0.29}}, "cell 2": {"from_its_crystal_eV": 1.24, "charge_correction_in_that_eV": 0.69, "film's_bonds_changed": {"broken": {"Al–O": 3, "Zr–O": 8}, "made": {"Al–O": 4, "Zr–O": 9}}, "neighbours_Å": "O 1.78, O 1.84, O 2.02, O 2.09, O 2.27", "guest's_Bader_charge_e": 1.9, "cell's_moment_μB": 1.0, "guest's_Hirshfeld_moment_μB": 0.39, "highest_filled_level": {"over_the_film's_valence_edge_eV": 0.72, "share_on_the_guest": 0.35}, "lowest_empty_level": {"over_the_film's_valence_edge_eV": 2.07, "share_on_the_guest": 0.36}}}}}, "doubts": ["Some of these results are doubtful; see the notes after them."], "notes_on_the_results": {"doubts": ["At charge 0 in cell 2, in r²SCAN, r²SCAN+rVV10, PBEsol, HSE06 and DD-PBE0, an electron lies in the film, away from the guest.", "At charge +1 in cell 2, in r²SCAN, r²SCAN+rVV10, PBEsol, HSE06 and DD-PBE0, an electron lies in the film, away from the guest."]}, "run_times": ["the guest's starting places, by geometry alone, 2 runs: 7 s each on 4 vCPUs (AMD EPYC).", "relaxations with a learned potential, and not DFT, 20 runs (111 atoms): 6 to 25 s each on one shared H100.", "relaxations at each charge, in r²SCAN at the searches' cutoff, in our DFT code, 2 runs (111 atoms): 2,472 to 2,927 s each on 8 vCPUs (AMD EPYC, Intel Xeon).", "relaxations at each charge, in r²SCAN at the searches' cutoff, in our DFT code, 13 runs (111 atoms): 167 to 1,596 s each on 4 vCPUs (AMD EPYC 9755, Intel Xeon).", "single points in r²SCAN, then r²SCAN+rVV10, then PBEsol, with the search for lower states, in our DFT code, 12 runs (110 to 111 atoms): 90 to 433 s each on 8 vCPUs (AMD EPYC, AMD EPYC 9755).", "single points in HSE06, then DD-PBE0, with the search for lower states, in our DFT code, 2 runs (110 atoms): 14 to 20 s each on one H200.", "relaxations of the film with the guest taken out, in r²SCAN at the searches' cutoff, in our DFT code, 7 runs (110 atoms): 153 to 461 s each on 4 vCPUs (AMD EPYC 9755).", "single points in r²SCAN, with the search for lower states, in our DFT code, 7 runs (110 atoms): 121 to 408 s each on 8 vCPUs (AMD EPYC 9755).", "single points in HSE06, then DD-PBE0, with the search for lower states, in our DFT code, 10 runs (111 atoms): 15 to 51 s each on one H100.", "the free atom in r²SCAN, in our DFT code (1 atoms): 193 s on 8 vCPUs (AMD EPYC).", "the free atom in r²SCAN+rVV10, in our DFT code (1 atoms): 156 s on 8 vCPUs (AMD EPYC).", "the free atom in PBEsol, in our DFT code (1 atoms): 48 s on 8 vCPUs (AMD EPYC).", "the free atom in HSE06, in our DFT code (1 atoms): 116 s on 8 vCPUs (AMD EPYC).", "the free atom in DD-PBE0, in our DFT code (1 atoms): 181 s on 8 vCPUs (AMD EPYC).", "the guest's own crystal, relaxed in r²SCAN, in our DFT code (2 atoms): 9 s on 8 vCPUs (AMD EPYC).", "the guest's own crystal, relaxed in r²SCAN+rVV10, in our DFT code (2 atoms): 16 s on 8 vCPUs (AMD EPYC).", "the guest's own crystal, relaxed in PBEsol, in our DFT code (2 atoms): 8 s on 8 vCPUs (AMD EPYC)."]}